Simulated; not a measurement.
{"formula": "Ba3Sn2P4", "space_group": "C2/c", "property": "Bader charges", "method": {"name": "r²SCAN+rVV10, with Bader's analysis of the density", "program": "our DFT code", "known_error": "In our tests on over 100 crystals, our DFT code's and VASP's mean charges of an element differed by 0.01 e in the median, and by about 0.3 e at most, in perchlorates, where our DFT code's match a calculation with all the electrons."}, "notes": ["Sites are numbered by element in the order of the structure's list, and are given only where an element's atoms differ by 0.05 e or more.", "A Bader charge is not an oxidation state: in a salt it's usually smaller, and in an alloy it also counts how the atoms share the space.", "Our own script averages the atoms' charges, and gives any maximum of the density on a bond between two like atoms of a non-metal or metalloid to those atoms.", "The values leave out spin–orbit coupling."], "caution": "The crystal's structure or ground state is in some doubt; see the notes after the results.", "structure": {"cell": {"a": 15.941, "b": 8.82, "c": 8.134, "beta": 91.07}, "sites": [["Ba", "4e", 0, 0.0179, 0.25], ["Ba", "8f", 0.1284, 0.4047, 0.8824], ["Sn", "8f", 0.1827, 0.1434, 0.5131], ["P", "8f", 0.0473, 0.2745, 0.5129], ["P", "8f", 0.2186, 0.0754, 0.8223]], "relaxed_in": "r²SCAN+rVV10", "starting_structure": "a calculated one from the Alexandria database"}, "values": {"mean_charges_e": {"Ba": 1.39, "Sn": 0.59, "P": -1.34}, "charges_of_unlike_sites_e": {"P1": -1.43, "P2": -1.24}, "mean_basin_volumes_Å3": {"Ba": 29.2, "Sn": 24.9, "P": 37.1}}, "ground_state": {"method": "r²SCAN+rVV10", "program": "our DFT code", "energy_above_hull_meV_per_atom": 98, "magnetic_order": "none"}, "notes_on_the_results": {"notes": ["The remaining notes are on the crystal's structure and ground state.", "The crystal lies 98 meV per atom above another structure of this formula, a measured one (COD 2101314) in space group P2_1/c.", "In r²SCAN+rVV10, a gap as narrow as this crystal's is often half the real one, or less."]}, "run_times": {"this_property": ["Our DFT code, r²SCAN+rVV10 single point with Bader charges (18 atoms, 80 k-points): 20 s on 16 vCPUs (AMD EPYC)."]}}